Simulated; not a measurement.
{"formula": "KSm(SO4)2", "space_group": "P-1", "property": "relaxed structure and formation energy", "method": {"name": "r²SCAN", "program": "our DFT code", "known_error": "On compounds of trivalent lanthanides with 4f in the core in our tests, it missed measured volumes by 1.5% and five formation enthalpies by 0.1 eV per atom on average. Its competing phases and elements may have used any of our builds. Put on one zero, their energies agreed within 0.13 meV per atom in nine of ten, but about one magnetic run in fifty ended in another state."}, "notes": ["The hull is built from a list of measured and predicted phases of these elements, in the same method. Most of those were relaxed by a learned potential and then loosely by DFT, which in a few left the potential's cell as it was.", "A label such as S1 counts that element's sites, in the structure's order.", "Sm is calculated as trivalent, with its 4f electrons held in the core, so their moment and levels are left out. Its PAW file is pslibrary's, regenerated with an added f projector that was set by agreement with VASP.", "Holding 4f in the core leaves false steps in formation energy from one lanthanide to the next. In our tests against measurement, and relative to La₂O₃, the sesquioxides in plain r²SCAN are bound too weakly by 0.4 eV for each Pr, 0.25 for Nd and 0.1 for Sm, and too strongly by up to 0.1 for Tb to Er and 0.2 for Tm. Gd's and Lu's, with 4f in the valence, are 0.15 and 0.2 too weak on that scale. The steps are smaller in alloys. The energy above the hull mostly cancels these steps. A frozen 4f shell overstates the lanthanides' contraction. In our r²SCAN tests against measured cells, insulators' volumes were typically 2% too large with Pr or Nd and 1 to 2% too small with Dy to Tm, against 0.5% too large with Y, La or Lu. Sm's empty 4f level may really lie below the conduction band, and narrow the gap.", "The gap in r²SCAN is usually too narrow, unless a real 4f level lies inside it."], "values": {"formation_energy_eV_per_atom": -2.27, "energy_above_hull_meV_per_atom": 6, "band_gap_eV": 6.24, "gap_is_direct": false, "least_direct_gap_eV": 6.26, "density_g_per_cm3": 3.88, "volume_Å3_per_atom": 13.6, "magnetic_order_without_4f_moments": "none", "dimensions_of_bonding": 3, "is_polar": false, "nearest_neighbours_Å": {"S–O": 1.47, "Sm–O": 2.37, "K–O": 2.63}, "neighbours": {"K": "11 O at 2.63 to 3.27 Å [2 more O at 3.69 to 3.79 Å]", "Sm": "8 O at 2.37 to 2.54 Å", "S1 and S2": "4 O at 1.47 to 1.49 Å", "O1, O5 and O7": "1 S at 1.48 to 1.49 Å, 1 Sm at 2.43 to 2.51 Å and 2 K at 2.77 to 3.13 Å", "O2, O4, O6 and O8": "1 S at 1.47 to 1.48 Å, 1 Sm at 2.37 to 2.42 Å and 1 K at 2.99 to 3.27 Å", "O3": "1 S at 1.48 Å, 1 Sm at 2.54 Å and 1 K at 2.63 Å"}, "shortest_distances_of_other_pairs_Å": {"K–S": 3.38}, "lowest_mixture_of_other_formulas": [{"formula": "Sm2(SO4)3", "space_group": "C2/c", "share_of_atoms": 0.708, "formation_energy_eV_per_atom": -2.319, "structure_is_from": "the Materials Project"}, {"formula": "K2SO4", "space_group": "Pnma", "share_of_atoms": 0.292, "formation_energy_eV_per_atom": -2.047, "structure_is_from": "the Materials Project"}], "energy_above_that_mixture_meV_per_atom": -31}, "structure": {"cell": {"a": 5.441, "b": 6.866, "c": 8.8, "alpha": 96.78, "beta": 92.04, "gamma": 89.61}, "sites": [["K", "2i", 0.2487, 0.339, 0.3018], ["Sm", "2i", 0.2098, 0.192, 0.7774], ["S", "2i", 0.2557, 0.8214, 0.434], ["S", "2i", 0.2663, 0.72, 0.9472], ["O", "2i", 0.0395, 0.6878, 0.4281], ["O", "2i", 0.1166, 0.6709, 0.074], ["O", "2i", 0.1939, 0.963, 0.3243], ["O", "2i", 0.1645, 0.8975, 0.889], ["O", "2i", 0.2614, 0.557, 0.8215], ["O", "2i", 0.302, 0.9172, 0.5901], ["O", "2i", 0.4757, 0.7043, 0.3851], ["O", "2i", 0.4755, 0.2437, 0.9972]], "relaxed_in": "r²SCAN", "before_relaxation": {"source": "a guess, made by putting other elements into another crystal's structure, and relaxing or resizing it with learned potentials", "space_group": "P-1", "cell": {"a": 5.498, "b": 6.93, "c": 8.859, "alpha": 97.04, "beta": 90.86, "gamma": 90.61}, "sites": [["K", "2i", 0.2482, 0.3423, 0.3107], ["Sm", "2i", 0.2162, 0.1941, 0.7785], ["S", "2i", 0.2476, 0.8282, 0.4276], ["S", "2i", 0.267, 0.7218, 0.9444], ["O", "2i", 0.0328, 0.6941, 0.4219], ["O", "2i", 0.0899, 0.6862, 0.0606], ["O", "2i", 0.1941, 0.9655, 0.3176], ["O", "2i", 0.2103, 0.9074, 0.888], ["O", "2i", 0.2525, 0.5642, 0.8164], ["O", "2i", 0.2888, 0.9243, 0.5819], ["O", "2i", 0.4638, 0.7102, 0.3802], ["O", "2i", 0.4848, 0.269, 0.9894]]}}, "notes_on_the_results": {"notes": ["DFT reaches this structure both by itself and after a learned potential has taken the relaxation's first steps. No distortion of lower symmetry was looked for, except any that an order of spins or orbitals brings, so the crystal may be unstable against one.", "Through its 8 O, Sm shares an edge with 1 S, and corners with 6 S. Through its 4 O, S1 shares an edge with 1 Sm, and corners with 2 Sm. Through its 4 O, S2 shares corners with 4 Sm. That count leaves out K.", "The formation energy is relative to bcc K, rhombohedral Sm, orthorhombic S₈ and O₂ molecules.", "The crystal lies 6 meV per atom above another structure of this formula, one from the Materials Project in space group P2_1/c. That structure has a formation energy of −2.276 eV per atom and 13.4 Å³ per atom, and is listed with 48 atoms in its primitive cell. On its own mesh of k-points, that structure's gap is 6.4 eV in r²SCAN.", "No moments survive from a start with parallel spins.", "The band gap is indirect, from the zone-boundary point k = (0, 0, 0.5) to the zone-boundary point k = (0.5, 0, 0). The least direct gap lies at the zone-boundary point k = (0.5, 0, 0). Here k is in the reciprocal axes of the conventional cell."]}, "run_times": {"relaxation_and_ground_state": ["The learned potential PET-OMat, first guess at the structure, which DFT may not use (24 atoms): 15 s on 4 vCPUs (AMD EPYC).", "Our DFT code, r²SCAN single point, 3 runs (24 atoms): from 6 s (36 k-points, spin-polarised) to 23 s (140 k-points) on 16 vCPUs, summing to 40 s.", "Our DFT code, r²SCAN relaxation, 2 runs (24 atoms): 5 s (18 k-points, 5 steps) and 16 s (36 k-points, 8 steps) on 16 vCPUs.", "Our DFT code, r²SCAN single point with band energies, 2 runs (24 atoms, 36 k-points): 8 s (bands at 113 k-points) and 17 s (bands at 45 k-points) on 16 vCPUs.", "Together these used 24 vCPU-minutes."]}}